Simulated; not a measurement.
{"formula": "BaSrAl2", "space_group": "Amm2", "property": "relaxed structure and formation energy", "method": {"name": "r²SCAN", "program": "dft", "known_error": "On alloys and other crystals with few anions or none in our tests, it missed measured formation enthalpies by 0.05 eV per atom and volumes by 1.5% on average. Its competing phases and elements may have used any of our builds. Put on one zero, their energies agreed within 0.13 meV per atom in nine of ten, but about one magnetic run in fifty ended in another state."}, "notes": ["A learned potential took the relaxation's first steps, and DFT finished it. No distortion of lower symmetry was looked for, except any that an order of spins or orbitals brings, so the crystal may be unstable against one.", "The hull is built from a list of measured and predicted phases of these elements, in the same method. Most of those were relaxed by a learned potential and then loosely by DFT, which in a few left the potential's cell as it was.", "The states at the Fermi level are averaged over about 0.1 eV.", "A label such as Al1 counts that element's sites, in the structure's order.", "The formation energy is relative to bcc Ba, fcc Sr (ferromagnetic in r²SCAN, unlike the real metal; the moments lower that metal by about 8 meV per Sr atom) and fcc Al."], "caution": "Some of these results are doubtful; see the notes after them.", "values": {"formation_energy_eV_per_atom": -0.194, "energy_above_hull_meV_per_atom": 69, "cohesive_energy_eV_per_atom": 2.95, "band_gap_eV": 0.0, "states_at_fermi_level_per_eV_per_atom": 0.97, "unenhanced_sommerfeld_coefficient_mJ_per_K2_per_mol_of_atoms": 2.29, "density_g_per_cm3": 3.18, "volume_Å3_per_atom": 36.38, "magnetic_order": "ferromagnetic", "kind_of_order_is_decided_in_this_method": false, "net_moment_μB_per_formula_unit": 0.25, "dimensions_of_bonding": 3, "is_polar": true, "nearest_neighbours_Å": {"Al–Al": 2.65, "Sr–Al": 3.46, "Ba–Al": 3.56}, "neighbours": {"Ba": "7 Al (2 at 3.56, 4 at 3.64 and 1 at 3.69 Å) and 6 Sr (2 at 4.18 and 4 at 4.36 Å)", "Sr": "7 Al (2 at 3.46, 4 at 3.59 and 1 at 3.84 Å) and 6 Ba (2 at 4.18 and 4 at 4.36 Å)", "Al1": "2 Al at 2.65 Å (120° apart), 3 Ba (2 at 3.56 and 1 at 3.69 Å) and 4 Sr at 3.59 Å", "Al2": "2 Al at 2.65 Å (120° apart), 3 Sr (2 at 3.46 and 1 at 3.84 Å) and 4 Ba at 3.64 Å"}, "lowest_mixture_of_other_formulas": [{"formula": "Ba4Al5", "space_group": "P6_3/mmc", "share_of_atoms": 0.512, "formation_energy_eV_per_atom": -0.292, "structure_is_from": "the Materials Project"}, {"formula": "Sr8Al7", "space_group": "P2_13", "share_of_atoms": 0.462, "formation_energy_eV_per_atom": -0.244, "structure_is_from": "the Materials Project"}, {"formula": "Ba13Sr2", "space_group": "P-1", "share_of_atoms": 0.026, "formation_energy_eV_per_atom": -0.022, "structure_is_from": "Alexandria"}], "energy_above_that_mixture_meV_per_atom": 69}, "structure": {"cell": {"a": 4.606, "b": 5.124, "c": 12.331}, "sites": [["Ba", "2a", 0, 0, 0], ["Sr", "2b", 0.5, 0, 0.2829], ["Al", "2a", 0, 0, 0.701], ["Al", "2b", 0.5, 0, 0.594]], "relaxed_in": "r²SCAN", "before_relaxation": {"source": "a calculated one from the Alexandria database", "space_group": "Amm2", "cell": {"a": 4.614, "b": 5.077, "c": 12.339}, "sites": [["Ba", "2a", 0, 0, 0], ["Sr", "2b", 0.5, 0, 0.2849], ["Al", "2a", 0, 0, 0.7029], ["Al", "2b", 0.5, 0, 0.5947]]}}, "notes_on_the_results": {"notes": ["Another structure of this formula, one from Alexandria in space group Cmcm, lies 54 meV per atom below the crystal. That structure has a formation energy of −0.248 eV per atom and 40.0 Å³ per atom, and is listed with 8 atoms in its primitive cell. On its own mesh of k-points, that structure's gap is zero in r²SCAN.", "The magnetic order is undecided, since no order with opposed spins was tried. DFT often gives a metal weak moments that the real one lacks, so this one's may not be real."]}, "run_times": {"relaxation_and_ground_state": ["The learned potential PET-MAD, first guess at the structure, which DFT may not use (4 atoms): 5 s on 4 vCPUs (AMD EPYC).", "r²SCAN single point, 5 runs (4 atoms): from 6 s (216 k-points, light settings) to 23 s (216 k-points, spin-polarised, light settings) on 4 vCPUs (Intel Xeon), summing to 84 s.", "r²SCAN relaxation, 2 runs (4 atoms, spin-polarised, 7 steps): 17 s (256 k-points) and 83 s (1,600 k-points) on 16 vCPUs (Intel Xeon).", "r²SCAN single point with band energies (4 atoms, 1,600 k-points, bands at 250 k-points, spin-polarised): 27 s on 16 vCPUs (Intel Xeon).", "Together these used 40 vCPU-minutes."]}}